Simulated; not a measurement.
{"formula": "Ti2S3", "space_group": "C2/c", "property": "orbital make-up of the electronic states", "method": {"name": "r²SCAN, with Löwdin's projections of the states", "program": "our DFT code", "known_error": "In our tests on 61 crystals, our DFT code and VASP agreed within 0.05 eV on a centre and 1 point on a share nine times in ten, but another choice of orbitals often changes a share by 10 to 60% of itself, and typically moves a centre by 0.1 eV, or by 0.3 for an early metal's d and 0.7 for a metal's p."}, "notes": ["Our DFT code projects the states on free atoms' orbitals, made orthogonal by Löwdin's method, and our own script averages over energy, so counts and shares are approximate.", "A shell's centre is the mean energy of the middle 80% of its filled states, over all its element's atoms, and its marks are the means around their 10% and 90% points. Its count includes its share of the bonds, so a formally empty shell has one too.", "Energies are from the Fermi level, and states are counted down to −17 eV. A shell may have gaps between its marks, so its centre is a mean and needn't be a level. Weight in a distant band can pull a mark far out, and the centre too.", "Densities of states are of both spins, and are converged to about 5%, except beside narrow peaks and in dips. Those at the Fermi level are averaged over about 0.1 eV, so beside a steep edge they take in its tail.", "The rest of the states lies in shells that aren't named, such as most elements' outer s, or in no orbital, as between the atoms. Most metals' empty p shells aren't projected on, so their neighbours' counts and shares take in part of that weight.", "The remaining notes are on the crystal's structure and ground state.", "The crystal lies 47 meV per atom above another structure of this formula, one built by analogy with a form of Hf₂Se₃, in space group Cc."], "caution": "The crystal's structure or ground state is in some doubt; see the notes after the results.", "values": {"filled_shells": {"Ti 3d": {"electrons_per_atom": 2.8, "centre_eV": -3.08, "lower_mark_eV": null, "upper_mark_eV": -0.2}, "S 3p": {"electrons_per_atom": 4.6, "centre_eV": -4.13, "lower_mark_eV": -6.0, "upper_mark_eV": -2.2}}, "states_at_the_fermi_level_per_eV_per_atom": 0.56, "mean_states_per_eV_per_atom_in_ranges_from_the_fermi_level": {"−1.5 to 0 eV": 0.28, "−0.3 to 0 eV": 0.61, "0 to 0.3 eV": 0.53, "0 to 1.5 eV": 0.93}, "shares_at_the_fermi_level_percent": {"Ti 3d": 84, "S 3p": 12, "the rest": 4}, "states_at_the_fermi_level_per_eV_per_atom_of_its_element": {"Ti 3d": 1.18, "S 3p": 0.11}}, "structure": {"cell": {"a": 10.379, "b": 5.971, "c": 11.785, "beta": 106.87}, "sites": [["Ti", "8f", 0.0458, 0.0838, 0.8832], ["Ti", "8f", 0.125, 0.4156, 0.1209], ["S", "4c", 0.25, 0.25, 0], ["S", "4e", 0, 0.5873, 0.25], ["S", "8f", 0.0879, 0.2529, 0.4989], ["S", "8f", 0.1639, 0.0795, 0.2477]], "relaxed_in": "r²SCAN", "starting_structure": "a calculated one from the Materials Project"}, "ground_state": {"method": "r²SCAN", "program": "our DFT code", "energy_above_hull_meV_per_atom": 47, "magnetic_order": "antiferromagnetic", "kind_of_order_is_decided_in_this_method": false}, "notes_on_the_results": {"notes": ["Part of Ti 3d lies far down, among the s bands, which pull its lower mark down to −8.0 eV, so that isn't given as a value.", "Within 1.5 eV of the Fermi level the density of states, per eV and atom and averaged over about 0.1 eV, is highest (1.45) at +1.45 eV. Within 1.5 eV of the Fermi level it is lowest (0.008) at −1.15 eV.", "The remaining notes are on the crystal's structure and ground state.", "The magnetic order is undecided, since the lowest states are too close to rank with confidence. DFT often gives a metal weak moments that the real one lacks, so this one's may not be real."]}, "run_times": {"this_property": ["Our DFT code, r²SCAN single point with density of states (40 atoms, 96 k-points, 462-point k-mesh for the density of states, spin-polarised): 9.4 min on 16 vCPUs (AMD EPYC)."]}}